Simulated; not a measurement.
{"formula": "K2MnSe2S", "space_group": "P-1", "property": "magnetic ground state among collinear orders", "method": {"name": "r²SCAN+rVV10", "program": "dft", "known_error": "On insulators without a U in our tests, it told rightly whether a magnet has a net moment or is an antiferromagnet in 124 of 135, missed measured ordered moments by 0.4 μB on average, and gave an order to 9 of 22 that really have none. Its competing phases and elements may have used any of our builds. Put on one zero, their energies agreed within 0.13 meV per atom in nine of ten, but about one magnetic run in fifty ended in another state."}, "notes": ["The moments are spins alone, and a site's is that within a sphere whose radius is about 0.4 of its atom's shortest bond.", "A label such as Se1 counts that element's sites, in the structure's order.", "Without a U, the gap in r²SCAN+rVV10 of a compound with moments on an open d shell can be several times too narrow."], "caution": "Some of these results are doubtful; see the notes after them.", "structure": {"cell": {"a": 6.662, "b": 6.96, "c": 8.67, "alpha": 71.2, "beta": 70.95, "gamma": 67.11}, "sites": [["K", "2i", 0.0905, 0.1821, 0.1427], ["K", "2i", 0.3497, 0.5418, 0.3221], ["Mn", "2i", 0.3807, 0.0444, 0.6669], ["Se", "2i", 0.1583, 0.3633, 0.7343], ["Se", "2i", 0.3833, 0.8136, 0.9204], ["S", "2i", 0.2876, 0.9432, 0.488]], "relaxed_in": "r²SCAN+rVV10", "starting_structure": "a calculated one from the Open Quantum Materials Database"}, "values": {"magnetic_order": "antiferromagnetic", "kind_of_order_is_decided_in_this_method": true, "net_moment_μB_per_formula_unit": 0.0, "site_moments_μB": {"Mn": [2.74, -2.74], "Se1": [0.06, -0.06], "Se2": [0.08, -0.08]}, "list_of_orders": [{"order": "the ground state's order (spins opposed in all of the Mn–Mn pairs at 2.94 Å, none at 6.26 Å and none at 6.36 Å)", "energy_meV_per_magnetic_atom": -64}, {"order": "spins opposed in all of the Mn–Mn pairs at 2.94 Å, all at 6.26 Å and all at 6.36 Å", "energy_meV_per_magnetic_atom": -48}, {"order": "parallel spins", "energy_meV_per_magnetic_atom": 0}, {"order": "spins opposed in none of the Mn–Mn pairs at 2.94 Å, all at 6.26 Å and none at 6.36 Å", "energy_meV_per_magnetic_atom": 10.8}]}, "ground_state": {"method": "r²SCAN+rVV10", "program": "dft", "energy_above_hull_meV_per_atom": 115}, "notes_on_the_results": {"notes": ["By their coarse meshes of k-points, the list's energies can be several meV off.", "Spins are opposed in all of the Mn–Mn pairs at 2.94 Å. The spins form (011) layers 2.4 to 3.2 Å apart, two up and two down.", "This is the lowest state found from 28 collinear starts. The list's distances and energies, per Mn, are from rougher runs with fewer k-points, on one structure close to the final one. With the two compared states relaxed and with the full k-points, this state lies 35 meV per Mn below parallel spins. The list leaves out further states, from +12.4 up. In the list, the state at 0 is a metal."]}}